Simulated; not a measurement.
{"formula": "UBN", "space_group": "Cmcm", "property": "plasma frequency and Fermi velocity", "method": {"name": "r²SCAN", "program": "The DFT code and BoltzTraP2 26.3.1", "known_error": "In our tests on 28 metals, its plasma frequencies missed the measured ones by 13% in the median and were mostly too high, most of all in the magnets Fe and FeSn, at 1.7 and 2.6 times the measured."}, "notes": ["BoltzTraP2 interpolated the bands from 1080 irreducible k-points. The sums over the Fermi surface are at 300 K, without spin–orbit coupling, averaged over magnetic domains. The plasma frequency is Drude's, unscreened. All electrons are taken to have one mean free path λ, which isn't calculated. Correlations that make electrons heavier are left out.", "In reality an actinide's 5f bands are much changed by spin–orbit coupling and by correlation, which are left out, so these figures are only a rough guide wherever those bands reach the Fermi level.", "These are the figures of the magnetic order that is given, and can change much with that order.", "The remaining notes are on the crystal's structure and ground state.", "A partly filled 5f shell has several states in r²SCAN, and a calculation can end in one that is up to 0.1 eV per atom above the lowest, with another gap and another ranking of the magnetic orders. In our tests, r²SCAN's volumes for metals with moments on uranium ran from 4% too small to 7% too large. In our tests against measurement, r²SCAN bound U₂N₃ too strongly, by 0.12 to 0.15 eV per atom, though it had UN's formation energy right.", "DFT can miss strong correlation in the 5f bands of uranium, so the real states at the Fermi level may be quite different.", "r²SCAN can give a metal moments that are too large, or that the real one lacks, and can choose the wrong order."], "caution": "Some of these results are doubtful; see the notes after them.", "structure": {"cell": {"a": 3.697, "b": 11.782, "c": 3.281}, "sites": [["U", "4c", 0, 0.1363, 0.25], ["B", "4c", 0, 0.4641, 0.25], ["N", "4c", 0, 0.3362, 0.25]], "relaxed_in": "r²SCAN", "starting_structure": "a measured one from the Crystallography Open Database"}, "values": {"plasma_frequency_eV": 1.32, "rms_fermi_velocity_1e5_m_per_s": 1.64, "resistivity_times_mean_free_path_1e-16_ohm_m2": 51.8, "lowest_plasma_frequency_eV": 0.69, "highest_plasma_frequency_eV": 1.6, "resistivity_times_mean_free_path_along_best_axis_1e-16_ohm_m2": 39.5, "resistivity_times_mean_free_path_along_worst_axis_1e-16_ohm_m2": 131}, "ground_state": {"method": "r²SCAN", "program": "dft", "energy_above_hull_meV_per_atom": 0, "magnetic_order": "antiferromagnetic"}, "notes_on_the_results": {"notes": ["The plasma frequency is 1.60 eV along a, 1.47 along c and 0.69 along b, with a root mean square of 1.32.", "The resistivity times λ is 39.5 × 10⁻¹⁶ Ω m² along c, 40.0 along a and 131 along b, with a harmonic mean of 51.8.", "In this method it has few carriers, whose number rests on a slight overlap of the bands, so these figures are only rough.", "The remaining notes are on the crystal's structure and ground state.", "The ground state's moments on uranium are the spins alone, without the orbital moments that spin–orbit coupling brings. The real moments on uranium, and their order, may be quite different, and in many such metals they vanish.", "Spin–orbit coupling takes the ground state's density of states at the Fermi level from 0.28 to 0.35 per eV per atom."]}, "run_times": {"this_property": ["r²SCAN single point with band energies, 6 runs (12 atoms, 600 k-points, spin-polarised): from 48 s (bands at 155 k-points) to 61 s (bands at 540 k-points) on 16 vCPUs (AMD EPYC), summing to 5.4 min.", "BoltzTraP2, band interpolation and Boltzmann transport, 3 runs (12 atoms): from 5 s (14 bands, 155 irreducible k-points) to 9 s (16 bands, 1,080 irreducible k-points) on 4 vCPUs (AMD EPYC), summing to 20 s.", "Together these used 88 vCPU-minutes."]}}